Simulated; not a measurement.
{"formula": "CdMnCl4", "space_group": "R-3m", "property": "effective masses", "method": {"name": "r²SCAN+U+rVV10 without spin–orbit coupling or phonons, as the bare bands' conductivity masses, averaged over each edge's carriers at 300 K", "program": "The DFT code and BoltzTraP2 26.3.1"}, "notes": ["A carrier's mass is the harmonic mean over directions.", "The distance to the next band is the least at one k-point, among the states within 0.1 eV of the edge.", "A density-of-states mass is that of one band with both spins which would hold as many carriers.", "Spin–orbit coupling splits a degenerate valence top, and can make the holes' density-of-states mass lighter.", "The moments are held in their order, which a real crystal may have lost at 300 K. Another order, even of nearly the same energy, can halve or double a heavy mass.", "Values are capped at 50 mₑ. A heavier mass is only rough, and the interpolation's noise can make it far too light.", "These masses can depend strongly on the U, and with the same U two codes differed by a quarter in one of our tests. Real carriers in such a crystal may hop as small polarons, which are left out.", "The remaining notes are on the crystal's structure and ground state.", "In our tests on five chlorides and bromides, the gap in r²SCAN with a U was up to 1.5 eV too narrow.", "r²SCAN+U+rVV10 can choose the wrong magnetic order, or give one to a crystal that really has none."], "caution": "Some of these results are doubtful; see the notes after them.", "values": {"electron_mass_mₑ": 0.46, "electron_masses_by_direction_mₑ": {"in the ab plane": 0.41, "along c": 0.64}, "electron_density_of_states_mass_mₑ": 0.29, "effective_density_of_conduction_states_at_300_K_per_cm3": 3.9e+18, "conduction_bottom_at": "Γ", "distance_to_the_next_conduction_band_of_its_spin_eV": 1.32, "distance_to_the_conduction_bottom_of_the_other_spin_eV": 0.11, "hole_mass_mₑ": 3.1, "hole_masses_by_direction_mₑ": {"in the ab plane": 2.0, "along c": "over 50"}, "hole_density_of_states_mass_mₑ": 4.0, "effective_density_of_valence_states_at_300_K_per_cm3": 2e+20, "valence_top_at": "Γ", "distance_to_the_next_valence_band_of_its_spin_eV": 0.0, "distance_to_the_valence_top_of_the_other_spin_eV": 0.9}, "structure": {"cell": {"a": 3.76, "c": 34.96}, "sites": [["Cd", "3a", 0, 0, 0], ["Mn", "3b", 0, 0, 0.5], ["Cl", "6c", 0, 0, 0.2055], ["Cl", "6c", 0, 0, 0.3755]], "relaxed_in": "r²SCAN+U+rVV10 (U = 1.7 eV on Mn)", "starting_structure": "a calculated one, made by putting other elements into a structure from the Materials Project or the Crystallography Open Database and relaxing it with the learned potential PET-OMat"}, "ground_state": {"method": "r²SCAN+U+rVV10", "program": "dft", "energy_above_hull_meV_per_atom": 4, "magnetic_order": "ferromagnetic", "kind_of_order_is_decided_in_this_method": false}, "notes_on_the_results": {"notes": ["Holes, whose edge lies at Γ: 2.05 mₑ in the ab plane and 940 along c, with a harmonic mean of 3.07. Their density-of-states mass, that of one band with both spins which would hold as many carriers as all their valleys do, is 3.99 mₑ. Two bands of one spin meet at the edge, to within 5 meV. The other spin's edge lies about 0.90 eV lower.", "The remaining notes are on the crystal's structure and ground state.", "The magnetic order is undecided, since the lowest states are too close to rank with confidence.", "The gap depends on the order: in r²SCAN+U+rVV10 and on the same k-points, another state, with opposed spins and no net moment, has a gap that is 0.05 eV wider."], "on_the_method": {"known_error": "We have no test on magnets or on bands as narrow as its holes', whose masses depend strongly on the functional and the U, and whose real carriers often hop as small polarons."}}, "run_times": {"this_property": ["r²SCAN+U+rVV10 single point with band energies, 5 runs (6 atoms, 338 k-points, spin-polarised): from 8 s (bands at 196 k-points) to 13 s (bands at 85 k-points) on 16 vCPUs, summing to 51 s.", "r²SCAN+U+rVV10 single point with band energies, 2 runs (6 atoms, 338 k-points, spin-polarised): 16 s (bands at 3 k-points) and 21 s (bands at 1 k-point) on 4 vCPUs (Intel Xeon).", "BoltzTraP2, band interpolation and Boltzmann transport (6 atoms, 4 bands, 309 irreducible k-points): 23 s on 4 vCPUs (AMD EPYC).", "Together these used 18 vCPU-minutes."]}}